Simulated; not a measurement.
{"formula": "Ca5Mg2Ga2", "space_group": "Cmce", "property": "orbital make-up of the electronic states", "method": {"name": "r²SCAN, with Löwdin's projections of the states", "program": "our DFT code", "known_error": "In our tests on 61 crystals, our DFT code and VASP agreed within 0.05 eV on a centre and 1 point on a share nine times in ten, but another choice of orbitals often changes a share by 10 to 60% of itself, and typically moves a centre by 0.1 eV, or by 0.3 for an early metal's d and 0.7 for a metal's p."}, "notes": ["Our DFT code projects the states on free atoms' orbitals, made orthogonal by Löwdin's method, and our own script averages over energy, so counts and shares are approximate.", "A shell's centre is the mean energy of the middle 80% of its filled states, over all its element's atoms, and its marks are the means around their 10% and 90% points. Its count includes its share of the bonds, so a formally empty shell has one too.", "Energies are from the Fermi level, and states are counted down to −17 eV. A shell may have gaps between its marks, so its centre is a mean and needn't be a level. Weight in a distant band can pull a mark far out, and the centre too.", "Densities of states are of both spins, and are converged to about 5%, except beside narrow peaks and in dips. Those at the Fermi level are averaged over about 0.1 eV, so beside a steep edge they take in its tail.", "The rest of the states lies in shells that aren't named, such as most elements' outer s, or in no orbital, as between the atoms. Most metals' empty p shells aren't projected on, so their neighbours' counts and shares take in part of that weight.", "The empty d shell of Ca is projected on for the shares, and not for the counts.", "The d shell of Ca is wide enough to take in part of the neighbours' states, so its weight at the Fermi level can be too high."], "structure": {"cell": {"a": 17.433, "b": 7.971, "c": 8.048}, "sites": [["Ca", "4a", 0, 0, 0], ["Ca", "16g", 0.1216, 0.1854, 0.315], ["Mg", "8d", 0.2241, 0, 0], ["Ga", "8f", 0, 0.108, 0.6102]], "relaxed_in": "r²SCAN", "starting_structure": "a calculated one from the Alexandria database"}, "values": {"filled_shells": {"Ga 4s": {"electrons_per_atom": 1.5, "centre_eV": -5.88, "lower_mark_eV": -7.4, "upper_mark_eV": -2.6}, "Ga 4p": {"electrons_per_atom": 3.2, "centre_eV": -1.37, "lower_mark_eV": -4.0, "upper_mark_eV": -0.3}}, "states_at_the_fermi_level_per_eV_per_atom": 0.81, "mean_states_per_eV_per_atom_in_ranges_from_the_fermi_level": {"−1.5 to 0 eV": 0.63, "−0.3 to 0 eV": 0.8, "0 to 0.3 eV": 0.94, "0 to 1.5 eV": 0.66}, "shares_at_the_fermi_level_percent": {"Ca 3d": 48, "Ga 4p": 21, "the rest": 30}, "states_at_the_fermi_level_per_eV_per_atom_of_its_element": {"Ca 3d": 0.7, "Ga 4s": 0.016, "Ga 4p": 0.77}}, "ground_state": {"method": "r²SCAN", "program": "our DFT code", "energy_above_hull_meV_per_atom": 111, "magnetic_order": "none"}, "notes_on_the_results": {"notes": ["Within 1.5 eV of the Fermi level the density of states, per eV and atom and averaged over about 0.1 eV, is highest (1.03) at +0.25 eV. It stays above half of that from −0.72 to +0.53 eV. Within 1.5 eV of the Fermi level it is lowest (0.34) at +0.80 eV."]}, "run_times": {"this_property": ["Our DFT code, r²SCAN single point with density of states, 2 runs (18 atoms, 5×5×5 k-mesh, 648-point k-mesh for the density of states): 93 s to 2.5 min each on 16 vCPUs (Intel Xeon).", "Of these, the runs added for the analysis of the shells (methods run: r²SCAN) used 39 vCPU-minutes.", "Of these, the runs added for the analysis of the Fermi level (methods run: r²SCAN) used 25 vCPU-minutes.", "A calculation may also rest on runs that weren't added for it."]}}